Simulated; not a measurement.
{"material": "amorphous Si₅₉Ca₄₁ oxynitride with 37% N", "family": "silicate glasses and oxynitrides", "design": {"base": "Si", "second": "Ca", "second_percent": 41, "third": null, "third_percent": 0, "fourth": null, "fourth_percent": 0, "nitrogen": 37}, "nominal_atomic_percent": {"Ca": 17.51, "N": 21.2, "O": 36.1, "Si": 25.19}, "method": "One cell of this glass, which learned potentials quenched from the melt and DFT then relaxed. One cell's values scatter about the glass's. Springs kept the hot anions from pairing. So fast a quench leaves more disorder than a real glass has, and the composition may really crystallise or unmix. VASP then calculated the cells in r²SCAN+rVV10 at one k-point, without spin. A cell counts as relaxed if no force is over 0.15 eV/Å. A learned potential proposes how the ions follow a strain or a field, and directions in which it slides are pinned. That can leave one cell's modulus a fifth too high. The moduli are Voigt's averages, an upper bound. Neighbours are counted within 1.32 times the cation's usual distance to its three nearest anions, and their means are over the cations. The mean bond length averages each kind of bond's median. The formation energy is from the elements' crystals and molecules, whose runs had their own cutoff and k-meshes, with no correction. The electrons' responses are plain r²SCAN's. The spectrum is of independent electrons on a finer mesh, with the empty bands raised by HSE06's shift. Tauc's line is fitted where α is 30,000 to 200,000 per cm, and no gap is given where it ends well below the cells' lowest transitions. The index is at 633 nm, from ε∞ in a finite field, with that spectrum's dispersion.", "check_against_measurements": {"summary": "Against measurements on dense films and bulk glasses of oxides and oxynitrides, this method's mean error, and its root-mean-square error in a change, were: density 1% low and 5% (45 cases); Young's modulus 18% low and 21% (29 cases); index 1% high and 3% (34 cases); dielectric constant κ 3% low and 37% (76 cases); Tauc gap 13% low and 23% (31 cases, and 1 with no value). Over amorphous materials of all sorts, they were 1% high and 2% for 50 bond lengths, and 1% high and 13% for 53 coordination numbers. No formation energy or thermal conductivity was compared.", "properties": {"density": {"bar": "met", "least_change_taken_as_resolved": "12%"}, "Young's modulus": {"bar": "missed, with an error in a change of 21% (23% among films), against a bar of 11% and 64% for predicting no change", "least_change_taken_as_resolved": "26%"}, "refractive index": {"bar": "missed, with an error in a change of 4.1% among films, against a bar of 3.5% and 19% for predicting no change", "least_change_taken_as_resolved": "7%"}, "dielectric constant κ": {"bar": "missed, with an error in a change of 37% (45% among films), against a bar of 15% and 90% for predicting no change", "least_change_taken_as_resolved": "45%"}, "Tauc gap": {"bar": "missed, with an error in a change of 23%, against a bar of 9% and 39% for predicting no change", "least_change_taken_as_resolved": "26%"}, "mean bond length": {"bar": "missed, with an error in a change of 2.7% among films, against a bar of 2% and 22% for predicting no change", "least_change_taken_as_resolved": "4%"}, "mean coordination number": {"bar": "missed, with an error in a change of 13% (15% among films), against a bar of 10% and 69% for predicting no change", "least_change_taken_as_resolved": "17%"}}}, "atoms_in_the_cell": {"Ca": 18, "N": 22, "O": 37, "Si": 26}, "density_g_per_cm3": 2.893, "youngs_modulus_gpa": 71.316, "mean_coordination": 4.75, "mean_bond_length_angstrom": 2.057, "formation_energy_ev_per_atom": -2.445, "static_dielectric_constant": 10.361, "refractive_index": 1.791, "tauc_gap_ev": 5.014, "bulk_modulus_gpa": 72.943, "shear_modulus_gpa": 26.669, "electronic_dielectric_constant": 3.129, "hse06_gap_between_levels_at_gamma_ev": 3.767, "failures": [], "structure_from_the_learned_potential": {"cubic_cell_side_angstrom": 11.078, "positions_angstrom": {"Ca": [[5.041, 3.094, 2.265], [7.692, 8.414, 8.524], [10.192, 1.025, 6.834], [2.197, 8.484, 0.251], [6.922, 3.873, 5.032], [10.789, 3.93, 4.002], [3.256, 2.545, 5.006], [9.127, 5.609, 7.204], [4.597, 6.227, 7.179], [5.517, 6.693, 3.153], [1.036, 5.339, 9.433], [2.874, 8.831, 4.721], [9.25, 7.842, 0.696], [8.402, 0.733, 3.258], [5.529, 9.924, 0.901], [9.694, 9.126, 5.087], [7.666, 2.355, 10.469], [5.364, 6.261, 11.031]], "N": [[1.402, 5.491, 3.202], [7.163, 5.062, 3.036], [7.269, 4.528, 0.359], [0.235, 10.77, 10.899], [0.511, 7.706, 4.692], [10.915, 3.588, 8.554], [7.603, 7.651, 4.236], [0.358, 5.481, 6.749], [9.441, 1.134, 9.277], [4.526, 9.049, 7.688], [7.805, 4.377, 8.778], [1.189, 1.294, 8.869], [10.935, 2.455, 0.076], [6.161, 1.592, 4.765], [9.698, 6.585, 2.789], [6.397, 10.281, 3.157], [4.185, 1.017, 3.001], [10.98, 9.998, 8.513], [6.08, 0.344, 7.337], [5.62, 2.611, 9.064], [9.54, 3.748, 2.044], [1.971, 3.132, 6.774]], "O": [[6.802, 8.109, 1.681], [10.851, 11.063, 4.893], [7.228, 2.425, 1.958], [3.62, 1.275, 7.782], [1.279, 7.98, 7.205], [10.777, 0.791, 2.357], [7.86, 6.829, 10.107], [6.811, 9.231, 6.228], [4.502, 3.773, 0.329], [2.039, 1.121, 1.25], [3.388, 7.207, 3.269], [4.61, 10.421, 5.229], [4.923, 11.015, 9.692], [2.913, 3.297, 9.354], [8.815, 5.245, 5.043], [7.499, 2.529, 6.949], [5.663, 4.275, 6.82], [8.703, 9.644, 10.242], [10.394, 3.056, 5.974], [4.649, 5.247, 9.235], [7.075, 6.795, 6.949], [2.639, 6.334, 5.603], [4.579, 8.487, 10.375], [2.551, 9.91, 9.483], [9.694, 7.916, 7.512], [0.375, 7.54, 9.667], [9.761, 5.03, 10.634], [0.833, 4.824, 0.689], [1.885, 10.678, 3.416], [0.813, 7.392, 1.722], [1.269, 2.124, 3.992], [3.413, 9.926, 1.472], [2.954, 6.314, 0.647], [3.972, 4.634, 3.909], [8.37, 0.349, 5.697], [5.153, 7.382, 5.267], [8.917, 9.529, 2.784]], "Si": [[10.455, 4.007, 0.692], [0.181, 6.909, 3.242], [5.077, 1.092, 8.487], [5.399, 9.999, 6.641], [7.422, 8.945, 2.979], [4.169, 9.548, 9.224], [2.947, 0.173, 2.248], [0.018, 8.292, 8.269], [1.055, 6.795, 6.053], [6.623, 3.593, 7.932], [9.867, 10.652, 9.788], [5.379, 0.284, 3.973], [6.673, 7.685, 5.683], [8.399, 6.095, 3.725], [8.129, 5.217, 10.195], [0.4, 3.789, 6.955], [2.373, 2.306, 8.149], [0.65, 0.673, 3.76], [0.437, 1.054, 0.894], [10.816, 2.193, 9.434], [1.175, 10.776, 9.392], [7.857, 3.993, 1.854], [1.685, 5.926, 1.527], [7.052, 1.153, 6.155], [2.895, 5.852, 4.014], [4.413, 3.753, 9.828]]}}, "structure_relaxed_by_dft": {"cubic_cell_side_angstrom": 11.051, "positions_angstrom": {"Ca": [[5.008, 3.118, 2.261], [7.638, 8.396, 8.508], [10.188, 1.025, 6.838], [2.231, 8.485, 0.297], [6.884, 3.882, 5.021], [10.782, 3.891, 4.004], [3.306, 2.507, 5.052], [9.084, 5.588, 7.189], [4.582, 6.207, 7.149], [5.498, 6.72, 3.113], [1.036, 5.341, 9.438], [2.907, 8.807, 4.763], [9.289, 7.81, 0.648], [8.382, 0.766, 3.195], [5.607, 9.9, 0.812], [9.651, 9.139, 5.098], [7.594, 2.344, 10.471], [5.335, 6.242, 10.968]], "N": [[1.403, 5.487, 3.209], [7.122, 5.052, 3.018], [7.235, 4.52, 0.356], [0.21, 10.73, 10.888], [0.498, 7.694, 4.701], [10.892, 3.586, 8.555], [7.581, 7.633, 4.205], [0.347, 5.484, 6.768], [9.392, 1.152, 9.287], [4.485, 9.038, 7.624], [7.765, 4.365, 8.759], [1.167, 1.269, 8.837], [10.932, 2.432, 0.104], [6.184, 1.599, 4.733], [9.677, 6.566, 2.769], [6.407, 10.271, 3.096], [4.195, 1.045, 2.992], [10.895, 9.974, 8.507], [6.083, 0.349, 7.308], [5.578, 2.609, 9.042], [9.492, 3.716, 2.064], [1.961, 3.129, 6.763]], "O": [[6.846, 8.09, 1.639], [10.921, 11.006, 4.951], [7.182, 2.398, 1.886], [3.607, 1.26, 7.723], [1.257, 7.977, 7.224], [10.784, 0.774, 2.394], [7.872, 6.814, 10.056], [6.815, 9.213, 6.214], [4.479, 3.812, 0.327], [2.059, 1.088, 1.233], [3.371, 7.199, 3.263], [4.629, 10.411, 5.185], [4.895, 10.975, 9.646], [2.883, 3.238, 9.36], [8.787, 5.224, 5.02], [7.486, 2.536, 6.925], [5.615, 4.244, 6.797], [8.616, 9.645, 10.246], [10.366, 3.055, 5.97], [4.569, 5.238, 9.184], [7.032, 6.768, 6.921], [2.628, 6.339, 5.61], [4.57, 8.451, 10.318], [2.516, 9.856, 9.45], [9.632, 7.897, 7.482], [0.292, 7.515, 9.674], [9.731, 4.987, 10.623], [0.822, 4.809, 0.712], [1.929, 10.62, 3.394], [0.817, 7.393, 1.726], [1.324, 2.099, 4.013], [3.506, 9.908, 1.446], [2.936, 6.302, 0.622], [3.972, 4.625, 3.927], [8.387, 0.353, 5.664], [5.123, 7.397, 5.237], [8.934, 9.529, 2.792]], "Si": [[10.425, 3.973, 0.716], [0.174, 6.904, 3.249], [5.06, 1.085, 8.446], [5.398, 9.983, 6.607], [7.435, 8.935, 2.948], [4.134, 9.513, 9.17], [2.994, 0.165, 2.23], [11.022, 8.275, 8.264], [1.039, 6.796, 6.063], [6.591, 3.58, 7.914], [9.799, 10.639, 9.79], [5.401, 0.296, 3.929], [6.656, 7.672, 5.649], [8.374, 6.078, 3.696], [8.109, 5.197, 10.173], [0.399, 3.792, 6.956], [2.352, 2.278, 8.125], [0.705, 0.642, 3.782], [0.45, 1.03, 0.911], [10.782, 2.192, 9.435], [1.137, 10.729, 9.376], [7.817, 3.979, 1.845], [1.68, 5.916, 1.534], [7.063, 1.156, 6.126], [2.889, 5.844, 4.024], [4.37, 3.742, 9.799]]}}, "run_times": ["melt and quench on the learned potential PET-MAD-S 1.6 (with VASP's single points, to correct its pressure), 6 runs (96 to 103 atoms): 3,739 to 9,101 s each on 4 vCPUs (AMD EPYC, Intel Xeon).", "r²SCAN+rVV10 relaxation in VASP, 6 runs (96 to 103 atoms): 338 to 842 s each on 16 vCPUs (AMD EPYC, Intel Xeon).", "r²SCAN response to a field in VASP, 4 runs (96 to 103 atoms): 751 to 1,898 s each on 16 vCPUs (AMD EPYC, Intel Xeon).", "r²SCAN+rVV10 force constants in VASP, 4 runs (96 to 103 atoms): 456 to 1,428 s each on 16 vCPUs (AMD EPYC, Intel Xeon).", "r²SCAN+rVV10 elastic constants in VASP, 6 runs (96 to 103 atoms): 591 to 1,304 s each on 16 vCPUs (AMD EPYC, Intel Xeon).", "HSE06 levels in VASP, 4 runs (96 to 103 atoms): 130 to 201 s each on 16 vCPUs (AMD EPYC, Intel Xeon).", "r²SCAN optical spectrum in VASP, 4 runs (96 to 103 atoms): 513 to 869 s each on 16 vCPUs (AMD EPYC)."]}